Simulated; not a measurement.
{"property": "core-level binding energies and their shifts (XPS)", "surface": "bare W(110)", "species": "PCl3 (phosphorus trichloride), after a reaction on the surface. It is split into P (bonded to the surface's W) and 3 × Cl (bonded to the surface's W). Within the adsorbate 3 P–Cl bonds opened.", "structure_from": "r²SCAN+rVV10 in our DFT code relaxed it, after a search with a learned potential. That search was for the whole adsorbate and met this product on the way, so other products may lie lower, and the barrier to it wasn't calculated. In that functional it lies at -9.00 eV from the clean slab and the free adsorbate.", "series": ["Core levels of the products of the adsorption of the compounds MCl3 on bare W(110), changing the central atom M", "Core levels of the products of the adsorption of PCl3 on the close-packed faces of bare metals, changing the metal", "Core levels of the products of the adsorption of PCl3 on the metals, nitrides and oxides that meet in selective deposition, changing the surface"], "slab": "The slab was cut from the bulk crystal, with 4 atomic layers. The lowest 2 are held at the bulk's places. Here its cell has 64 W, P and 3 Cl in all, on 1.13 nm², which makes 0.88 of the added species per nm².", "definition": "A binding energy is the energy that takes one electron out of that atom's core shell, with the other electrons relaxed and the nuclei held, as in the main line of an X-ray photoelectron spectrum (XPS). It counts from the Fermi level. For a shift from a gas, the clean face's work function is added. A shift is this line less the other, so that a positive one is a higher binding energy. Its initial-state part is the change in the depth of the shell's Kohn–Sham level without a hole, and its final-state part is the rest, which is negative where the hole is better screened. Satellites, multiplets and vibrations are left out.", "method": "Plane-wave PAW DFT in VASP 6.6.1, in r²SCAN, RPBE and PBEsol, all on that one structure, with a cutoff of 450 eV, real-space projectors, Gaussian smearing of 0.15 eV, a Γ-centred 3×3 mesh, and the Coulomb kernel cut off across the vacuum. The PAW files are W_sv_GW, P_GW and Cl_GW. Each energy is the difference of two self-consistent total energies, with and without the hole (ΔSCF). The hole is spherical and has no spin, and the rest of the core is frozen. The runs have no spin. The electron goes to the Fermi level. Our own classical correction, for a charge and its mirror image with the calculated dipole, takes out the repulsion of the hole's periodic images. Charges are Bader's, from critic2, and count the hole's own. They're only a rough guide to a shift, since a hole makes its atom's basin swell, and the border between two atoms of one element moves easily. So a species' gain of Bader electrons overstates what the hole draws from the slab, most of all where its atom is bonded to the surface. A bond here is a distance within about 0.4 Å of the sum of two covalent radii.", "scale": "The calculation gives only differences, so each functional is made to match one measured line of each element, which no shift depends on: P 2p3/2 at 137.04 eV in PH3 gas (our estimate from the 136.87 eV of Perry et al., 1974, on a later calibration); Cl 2p3/2 at 207.39 eV in HCl gas (as given by Beach, 1985); W 4f7/2 at 31.4 eV from the Fermi level in tungsten (as given by the X-Ray Data Booklet).", "known_errors": "Our lab check was on faces of metals, clean and with atoms or small molecules. r²SCAN missed 19 measured shifts of the substrate's own top atoms by 0.07 eV on average, or 20% of their mean size (RPBE by 0.06 eV and PBEsol by 0.06 eV), and by 0.1 at most, and had the right sign in 15 of the 15 of 0.2 eV or more. It missed 34 binding energies by 0.20 eV on average, or 0.05% (RPBE by 0.26 eV and PBEsol by 0.27 eV), and by 0.7 at most. In a change of those from one species or surface to another it missed by 0.29 eV, or 23% of the changes' mean size. That met our own marks. It had no case like this one, with such a species on this sort of substrate, so these values' errors may be larger. On the molecules by which we chose the PAW files, r²SCAN's shifts differed on average from those of all-electron PySCF, whose whole core relaxes, by 0.25 eV for P (7%; 6 molecules; 0.10 eV in the final-state part alone), 0.09 eV for Cl (3%; 7 molecules; 0.03 eV in the final-state part alone) and 0.07 eV for W (1%; 4 molecules; 0.03 eV in the final-state part alone). In tests on Al, Cu or Ru, a line moved by 0.02 eV on average and 0.07 at most with the holes twice as far apart, at the same coverage (6 holes, in PBEsol); by 0.01 eV on average and 0.02 at most with a finer k-mesh (6 holes, in PBEsol); by 0.04 eV on average and 0.14 at most with a cutoff of 600 eV and exact projectors (6 holes, in r²SCAN). At the top of a tall species the holes' distance moved one by 0.11 eV. No thicker slab of a metal was tested. No shift of a surface species from a free molecule was checked against measurements, and such a one also has the error of the face's vacuum level. The lines are for this coverage, and include the field of the species in the other cells. In three PBEsol tests outside metals, a quarter of the coverage moved a line by 0.14 to 0.37 eV, or 14 to 27% of the species' change to the vacuum level. A line also depends on its structure: bonds 0.02 Å shorter moved one molecule's Hf 4f by 0.22 eV.", "substrate": {"about": "Its own lines are of a hole in a supercell of 64 atoms of the bulk crystal, at the slab's calculated lattice. The scales' crystals have lattices of their own, so even a pure metal's line can differ a little from the one that sets its scale.", "binding_energy_eV": {"W 4f7/2": {"r²SCAN": 31.39, "RPBE": 31.39, "PBEsol": 31.39}}, "clean_face's_work_function_eV": {"r²SCAN": 4.92, "RPBE": 4.68, "PBEsol": 4.92}, "work_function_with_the_species_in_r²SCAN_eV": 4.67}, "lines": [{"line": "P 2p3/2", "atom": "P1", "which_is": "P, bonded to 4 W of the surface", "atoms_like_it_with_itself": 1, "bond_lengths_ang": {"surface W": [2.39, 2.39, 2.69, 2.78]}, "height_over_the_clean_face's_outermost_heavy_atom_ang": 1.7, "binding_energy_eV": {"r²SCAN": 128.14, "RPBE": 128.26, "PBEsol": 128.38}, "shifts": [{"from": "free PCl3's P bonded to 3 Cl", "eV": {"r²SCAN": -6.81, "RPBE": -6.69, "PBEsol": -6.43}, "initial-state_part_in_r²SCAN_eV": -3.12, "final-state_part_in_r²SCAN_eV": -3.69}], "in_r²SCAN": {"bader_charge_without_and_with_the_hole_e": [-0.81, -0.9], "species'_gain_of_bader_electrons_with_the_hole": 1.09, "correction_for_the_hole's_images_already_included_eV": 0.0}}, {"line": "Cl 2p3/2", "atom": "Cl2", "which_is": "Cl, bonded to 3 W of the surface", "atoms_like_it_with_itself": 3, "bond_lengths_ang": {"surface W": [2.48, 2.57, 2.6]}, "height_over_the_clean_face's_outermost_heavy_atom_ang": 1.9, "binding_energy_eV": {"r²SCAN": 199.56, "RPBE": 199.6, "PBEsol": 199.63}, "shifts": [{"from": "free PCl3's Cl bonded to P", "eV": {"r²SCAN": -1.92, "RPBE": -2.01, "PBEsol": -1.84}, "initial-state_part_in_r²SCAN_eV": 1.02, "final-state_part_in_r²SCAN_eV": -2.94}], "in_r²SCAN": {"bader_charge_without_and_with_the_hole_e": [-0.62, -0.11], "species'_gain_of_bader_electrons_with_the_hole": 0.54, "range_of_the_like_atoms'_initial-state_shifts_from_this_one_eV": [-0.11, 0.05], "correction_for_the_hole's_images_already_included_eV": -0.01}}, {"line": "W 4f7/2", "atom": "W3", "which_is": "surface W bonded to 10 W, and to Cl and P of the species", "atoms_like_it_with_itself": 1, "bond_lengths_ang": {"W": "2.72 to 3.20", "species Cl": [2.64], "species P": [2.78]}, "height_over_the_clean_face's_outermost_heavy_atom_ang": 0.1, "binding_energy_eV": {"r²SCAN": 31.45, "RPBE": 31.44, "PBEsol": 31.45}, "shifts": [{"from": "the substrate's own line", "eV": {"r²SCAN": 0.06, "RPBE": 0.05, "PBEsol": 0.06}, "initial-state_part_in_r²SCAN_eV": 0.26, "final-state_part_in_r²SCAN_eV": -0.2}], "in_r²SCAN": {"bader_charge_without_and_with_the_hole_e": [0.29, -0.26], "correction_for_the_hole's_images_already_included_eV": 0.0}}, {"line": "W 4f7/2", "atom": "W4", "which_is": "surface W bonded to 10 W, and to 2 Cl of the species", "atoms_like_it_with_itself": 1, "bond_lengths_ang": {"W": "2.74 to 3.16", "species Cl": [2.6, 2.6]}, "height_over_the_clean_face's_outermost_heavy_atom_ang": 0.1, "binding_energy_eV": {"r²SCAN": 31.4, "RPBE": 31.39, "PBEsol": 31.4}, "shifts": [{"from": "the substrate's own line", "eV": {"r²SCAN": 0.0, "RPBE": 0.0, "PBEsol": 0.01}, "initial-state_part_in_r²SCAN_eV": 0.24, "final-state_part_in_r²SCAN_eV": -0.24}], "in_r²SCAN": {"bader_charge_without_and_with_the_hole_e": [0.25, -0.28], "correction_for_the_hole's_images_already_included_eV": 0.0}}, {"line": "W 4f7/2", "atom": "W5", "which_is": "surface W bonded to 10 W, and to Cl of the species", "atoms_like_it_with_itself": 6, "bond_lengths_ang": {"W": "2.67 to 3.18", "species Cl": [2.44]}, "height_over_the_clean_face's_outermost_heavy_atom_ang": 0.0, "binding_energy_eV": {"r²SCAN": 31.26, "RPBE": 31.27, "PBEsol": 31.28}, "shifts": [{"from": "the substrate's own line", "eV": {"r²SCAN": -0.13, "RPBE": -0.12, "PBEsol": -0.11}, "initial-state_part_in_r²SCAN_eV": 0.01, "final-state_part_in_r²SCAN_eV": -0.14}], "in_r²SCAN": {"bader_charge_without_and_with_the_hole_e": [0.2, -0.38], "range_of_the_like_atoms'_initial-state_shifts_from_this_one_eV": [-0.09, 0.01], "correction_for_the_hole's_images_already_included_eV": 0.0}}, {"line": "W 4f7/2", "atom": "W6", "which_is": "surface W bonded to 10 W, and to P of the species", "atoms_like_it_with_itself": 3, "bond_lengths_ang": {"W": "2.66 to 3.32", "species P": [2.39]}, "height_over_the_clean_face's_outermost_heavy_atom_ang": 0.0, "binding_energy_eV": {"r²SCAN": 31.23, "RPBE": 31.22, "PBEsol": 31.22}, "shifts": [{"from": "the substrate's own line", "eV": {"r²SCAN": -0.16, "RPBE": -0.17, "PBEsol": -0.17}, "initial-state_part_in_r²SCAN_eV": -0.11, "final-state_part_in_r²SCAN_eV": -0.05}], "in_r²SCAN": {"bader_charge_without_and_with_the_hole_e": [0.14, -0.47], "range_of_the_like_atoms'_initial-state_shifts_from_this_one_eV": [-0.03, 0.14], "correction_for_the_hole's_images_already_included_eV": 0.0}}], "agreement_of_the_functionals": {"shifts_whose_sign_they_agree_on": 4, "shifts_whose_sign_they_disagree_on": 0, "other_shifts_within_0.1_eV_of_zero_in_one_or_more": 2, "their_mean_span": "0.10 eV, or 7% of the shifts' mean size"}, "clean_face's_top_atoms'_binding_energies_in_r²SCAN_eV": ["W bonded to 10 W, 0.0 Å deep: 31.16", "W bonded to 14 W, 2.2 Å deep: 31.40"], "structure": {"about": "In Å, with z along the outward normal. The atoms with lines are numbered, and the rest of the species and the slab's nearest atoms follow.", "cell_ang": [[10.951, 0.0, 0.0], [-3.65, 10.325, 0.0], [0.0, 0.0, 19.0]], "atoms": ["P1 0.00 0.00 0.00", "Cl2 -9.82 -4.75 0.21", "W3 -1.82 1.34 -1.62", "W4 -8.28 -3.81 -1.66", "W5 -4.66 1.38 -1.72", "W6 0.90 1.40 -1.72", "Cl -6.73 -2.88 0.20", "Cl -3.50 0.45 0.21", "W -0.98 -1.34 -1.72", "W -11.05 -3.82 -1.73", "W -5.48 -3.86 -1.70", "W -10.05 -6.43 -1.72", "W -6.50 -1.22 -1.73", "W -3.67 -1.26 -1.72", "W -0.02 3.89 -1.76", "W -3.68 2.61 -3.89", "W -7.33 1.32 -1.75", "W -5.52 0.06 -3.90", "W 1.78 2.65 -3.93", "W -5.53 3.92 -1.76", "W 1.72 -1.18 -1.69", "W -0.05 0.05 -3.90", "W -9.19 -5.12 -3.89", "W -7.36 -2.52 -3.88", "W -0.95 2.63 -3.89", "W -2.78 0.04 -3.86", "W -6.43 2.63 -3.90", "W 2.68 3.92 -1.75", "W 2.69 0.06 -3.90", "W -10.09 -2.54 -3.88", "W -6.45 -5.09 -3.88"]}, "run_times": ["the ground state of a slab in VASP, in PBEsol and then RPBE and then r²SCAN (68 atoms): 3,888 s on 16 vCPUs (Intel Xeon).", "a core hole of a slab in VASP, in PBEsol and then RPBE and then r²SCAN, 6 runs (68 atoms): 4,299 to 10,001 s each on 16 vCPUs (AMD EPYC, Intel Xeon)."]}